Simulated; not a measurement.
{"formula": "Tb2Ti2O5S2", "space_group": "I4/mmm", "property": "point defect", "of": {"defect": "O on S's site"}, "method": {"name": "r²SCAN supercell at one k-point, searched from several starting structures in PBEsol, corrected for its size, and set against HSE06's band edges", "program": "VASP 6.6.1, with our DFT code for the band edges and the permittivity, and pydefect 0.10.1 for the correction", "known_error": "This sort of defect wasn't checked systematically, but donors' levels deeper than 0.1 eV were 0.4 eV from measured ones on average, and anion vacancies' 0.6 eV, and localised holes were up to 0.8 eV too deep; formation energies were 0.5 eV off for Schottky and Frenkel pairs, nearly all in halides, and a like calculation of neutral oxygen vacancies was 0.8 eV off."}, "notes": ["Charges from +2 to −2 were calculated, in a supercell of 99 atoms whose images lie 11.3 Å apart. There, at one mean-value k-point, away from Γ, VASP relaxed 16 defect structures with PBEsol, and then, with r²SCAN, the best at each charge that the defect held. A relaxation stops, often at its first step in the second functional, once it is predicted to gain under 4 meV more in the first or 8 meV in the second, and that gain is counted. One that runs out of steps may have up to 50 meV left. The size correction (after Kumagai and Oba) uses a static permittivity of 24 to 42 by axis.", "Aligned by the mean electrostatic potential, HSE06's valence-band top lies 0.34 eV below r²SCAN's, and its conduction-band bottom 0.47 eV above r²SCAN's, whose gap is 1.08 eV with the supercell's settings. The 4f electrons of Tb are held in the core, so any band edge, level or trapping that they would bring is left out. Unless it is said below, a deep level stays put while those edges move, so its depth changes by that edge's shift.", "The competing phases have Tb only as trivalent, so a real phase with another valence could raise the defect's least cost.", "A real Tb ion may take a hole itself, and turn tetravalent, so a state or level that has holes on other atoms may not be real.", "O₂ is taken as no richer than at 1000 K and 1 bar, and all else is at 0 K.", "The remaining notes are on the crystal's structure and ground state.", "Tb is calculated as trivalent, with its 4f electrons held in the core, so their moment and levels are left out. Its PAW file is pslibrary's, regenerated with an added f projector that was set by agreement with VASP.", "Tb's filled 4f level can really lie above the anions' bands, and narrow the gap greatly."], "caution": "Some of these results are doubtful; see the notes after them.", "values": {"host_band_gap_eV": 1.89, "stable_charges": [1, 0], "transition_levels": [{"charges": "+1/0", "above_valence_band_eV": 0.04, "below_conduction_band_eV": 1.85}], "formation_energy_with_fermi_level_at_valence_band_top_eV": {"+1": 0.84, "0": 0.88}, "formation_energy_with_fermi_level_in_mid_gap_eV": 0.88, "growth_for_these_energies": {"favours_the_defect": "most", "chemical_potentials_from_elements_at_0_K_eV": {"O": -2.51, "S": 0.0}, "in_equilibrium_with": ["solid Tb₂Ti₂O₇ from the Materials Project"]}, "opposite_growth": {"chemical_potentials_from_elements_at_0_K_eV": {"O": -2.91, "S": -0.04}, "in_equilibrium_with": ["solid TiS₂ from the Materials Project", "solid Tb₂S₃ from the Materials Project"], "adds_to_formation_energy_eV": 0.36}, "unpaired_electrons": {"+1": 1, "0": 0}}, "structure": {"cell": {"a": 3.778, "c": 22.951}, "sites": [["Tb", "4e", 0, 0, 0.3339], ["Ti", "4e", 0, 0, 0.0783], ["O", "2a", 0, 0, 0], ["O", "8g", 0, 0.5, 0.099], ["S", "4e", 0, 0, 0.2046]], "relaxed_in": "r²SCAN", "starting_structure": "a measured one from the Crystallography Open Database"}, "ground_state": {"method": "r²SCAN", "program": "our DFT code", "energy_above_hull_meV_per_atom": 0, "magnetic_order_without_4f_moments": "none"}, "notes_on_the_results": {"notes": ["At the level (+1/0) the hole is localised on a pair of S that were 3.34 Å apart, though it is at the point of spreading. Its energy is taken from the orbital that it empties, in the distorted cell with that orbital filled, since r²SCAN would spread it out, and moves with the valence-band top from r²SCAN to HSE06. In our tests holes that spread this far over their neighbours came out 0.2 to 0.3 eV too deep in a cell of the usual size.", "At a charge of 0, it has 1 Ti at 2.09 Å, 4 Tb at 2.59 Å and 4 O at 2.62 Å, where S had 5 Tb at 2.81 to 2.97 Å, 1 Ti at 2.90 Å, 4 O at 3.07 Å and 4 S at 3.39 Å (of which 1 Tb is now 3.77 Å away and 4 S are now 3.75 Å away), and lies 0.7 Å off the site. At a charge of +1 the defect has the localised hole. It is shared by two S, which close from 3.34 to 2.98 Å and hold 25% of its orbital each.", "These further numbers aren't settled. The distortion that traps the hole costs 0.64 eV, so that its light would peak at 1.21 eV.", "With the Fermi level at the valence-band top, the formation energy is 4.34 eV at a charge of +2. By these runs that charge is never stable, and in a larger cell the defect may not keep it.", "At a charge of +1 the hole is no deeper than so loose a carrier can come out too deep, so it may not be localised at all. The level (+1/0) lies so near the valence-band top that the charge +1 may not be stable. An electron that might trap itself beside it wasn't sought. Only the nearest neighbours are listed, so longer bonds may be left out.", "The remaining notes are on the crystal's structure and ground state.", "At its size, the gap in r²SCAN is typically 20 to 40% too narrow, by our tests, and can be under half the real one."]}, "run_times": {"this_property": ["Our DFT code, r²SCAN single point (11 atoms, 72 k-points): 11 s on 4 vCPUs (AMD EPYC).", "Our DFT code, HSE06 single point with band energies (11 atoms, 147 k-points, bands at 1 k-point): 84 s on 16 vCPUs (AMD EPYC).", "Our DFT code, r²SCAN single point with band energies (11 atoms, 144 k-points, bands at 4 k-points): 11 s on 4 vCPUs (AMD EPYC).", "Our DFT code, r²SCAN DFPT Γ-point phonons, permittivity and Born charges with their ground state (11 atoms, 128 k-points, 512-point k-mesh for the field's response in a reduced basis, 1,536-point k-mesh for the sum of the electric susceptibility): 8.1 min on 16 vCPUs (AMD EPYC).", "pydefect, finite-size charge corrections, 20 runs: 2 to 6 s each on 4 vCPUs (AMD EPYC), summing to 63 s.", "Its runs, timed or not, include those on the perfect crystal, and any on an element, but not those behind its hull of competing phases."]}}